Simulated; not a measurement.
{"formula": "Ba2HgS3", "space_group": "Pnma", "property": "band gap under pressure", "method": {"name": "r²SCAN+rVV10, from cells of slightly less and more volume with the shape and atoms relaxed, at 0 K", "program": "dft", "known_error": "In our tests of r²SCAN on nine mostly stiff crystals without moments, the gap's dE/d ln V was on average 1.0 eV from the measured one and its dE/dP 7 meV per GPa, though a soft crystal's error per GPa can be many times that."}, "notes": ["The slopes leave out spin–orbit coupling, which can change them.", "The remaining notes are on the crystal's structure and ground state.", "The gap in r²SCAN+rVV10 is typically 20 to 30% too narrow, by our tests."], "structure": {"cell": {"a": 8.92, "b": 4.35, "c": 17.266}, "sites": [["Ba", "4c", 0.076, 0.25, 0.2149], ["Ba", "4c", 0.2411, 0.25, 0.9602], ["Hg", "4c", 0.1242, 0.25, 0.6329], ["S", "4c", 0.015, 0.25, 0.404], ["S", "4c", 0.189, 0.25, 0.7778], ["S", "4c", 0.3845, 0.25, 0.5717]], "relaxed_in": "r²SCAN+rVV10", "starting_structure": "a calculated one from the Materials Project"}, "values": {"gap_slope_with_pressure_meV_per_GPa": 48.4, "gap_slope_with_log_volume_eV": -2.26, "least_direct_gap_slope_with_log_volume_eV": -2.26, "hydrostatic_bulk_modulus_GPa": 46.8}, "ground_state": {"method": "r²SCAN+rVV10", "program": "dft", "energy_above_hull_meV_per_atom": 0, "band_gap_eV": 1.78, "band_gap_with_spin_orbit_eV": 1.76, "magnetic_order": "none"}, "notes_on_the_results": {"notes": ["With 2% less and more volume (steps of 0.02 in ln V), and the shape and atoms relaxed, the pressure changes by +0.98 and −0.89 GPa, which is a bulk modulus of 46.8 GPa. Each 1% of volume changes a by 0.34%, b by 0.30% and c by 0.36%.", "The r²SCAN+rVV10 gap changes by +46 meV when squeezed and by −44 meV when stretched, so dE/d ln V is −2.26 eV and dE/dP is 48.4 meV per GPa.", "The gap stays direct, so the least direct gap has nearly the same slope."]}, "run_times": {"this_property": ["r²SCAN+rVV10 relaxation in a fixed cell, 6 runs (24 atoms, 72 k-points): from 26 s (4 steps) to 53 s (5 steps) on 16 vCPUs (Intel Xeon), summing to 4.0 min.", "r²SCAN+rVV10 single point with band energies, 3 runs (24 atoms, 16 k-points, bands at 44 k-points): 24 to 33 s each on 16 vCPUs (Intel Xeon), summing to 89 s.", "Together these used 87 vCPU-minutes."]}}